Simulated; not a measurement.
{"formula": "Rb2CuClF3", "space_group": "Aea2", "property": "relaxed structure and formation energy", "method": {"name": "r²SCAN+U (U = 3 eV on Cu)", "program": "dft", "known_error": "On oxides, oxysalts and halides of mono- and divalent Cu in our tests, each left out of the fit of its elements' energies, it missed measured formation enthalpies by 0.02 eV per atom on average. Its competing phases and elements may have used any of our builds. Put on one zero, their energies agreed within 0.13 meV per atom in nine of ten, but about one magnetic run in fifty ended in another state."}, "notes": ["The hull is built from a list of measured and predicted phases of these elements, in the same method. Most of those were relaxed by a learned potential and then loosely by DFT, which in a few left the potential's cell as it was.", "The energies of the metals with a U, and of O₂, F₂ and Cl₂, each have a shift that is fitted to measured formation enthalpies.", "A label such as Rb1 counts that element's sites, in the structure's order.", "The formation energy is relative to bcc Rb, Cu's fitted energy, Cl₂'s fitted energy and F₂'s fitted energy.", "Our list of phases has no other structure of this formula, so none was compared.", "In our tests on five chlorides and bromides, the gap in r²SCAN with a U was up to 1.5 eV too narrow. We have tested no fluoride, whose gap may be several eV too narrow.", "r²SCAN+U can choose the wrong magnetic order, or give one to a crystal that really has none."], "caution": "Some of these results are doubtful; see the notes after them.", "structure": {"cell": {"a": 6.267, "b": 6.267, "c": 14.718}, "sites": [["Rb", "4a", 0, 0, 0], ["Rb", "4a", 0, 0, 0.2522], ["Cu", "4a", 0, 0, 0.622], ["Cl", "4a", 0, 0, 0.7816], ["F", "4a", 0, 0, 0.493], ["F", "8b", 0.215, 0.215, 0.6234]], "relaxed_in": "r²SCAN+U (U = 3 eV on Cu)", "before_relaxation": {"source": "a calculated one, made by putting other elements into a structure from the Materials Project or the Crystallography Open Database and relaxing it with the learned potential PET-OMat", "space_group": "Aea2", "cell": {"a": 6.478, "b": 6.478, "c": 14.411}, "sites": [["Rb", "4a", 0, 0, 0], ["Rb", "4a", 0, 0, 0.2612], ["Cu", "4a", 0, 0, 0.6172], ["Cl", "4a", 0, 0, 0.7787], ["F", "4a", 0, 0, 0.4829], ["F", "8b", 0.2093, 0.2094, 0.6193]]}}, "values": {"formation_energy_eV_per_atom": -2.313, "energy_above_hull_meV_per_atom": 38, "band_gap_eV": 2.95, "gap_is_direct": false, "least_direct_gap_eV": 3.46, "density_g_per_cm3": 3.76, "volume_Å3_per_atom": 20.65, "magnetic_order": "ferromagnetic", "kind_of_order_is_decided_in_this_method": false, "net_moment_μB_per_formula_unit": 1.0, "dimensions_of_bonding": 3, "is_polar": true, "nearest_neighbours_Å": {"Cu–F": 1.9, "Cu–Cl": 2.35, "Rb–F": 2.88}, "neighbours": {"Rb1": "8 F (4 at 2.88 and 4 at 3.14 Å) and 1 Cl at 3.21 Å", "Rb2": "5 F (4 at 2.93 and 1 at 3.54 Å) and 4 Cl at 3.16 Å", "Cu": "5 F (1 at 1.90, 2 at 1.91 and 2 at 2.53 Å) and 1 Cl at 2.35 Å", "Cl": "1 Cu at 2.35 Å and 5 Rb (4 at 3.16 and 1 at 3.21 Å)", "F1": "1 Cu at 1.90 Å and 5 Rb (4 at 3.14 and 1 at 3.54 Å)", "F2": "2 Cu at 1.91 and 2.53 Å (179° apart) and 4 Rb (2 at 2.88 and 2 at 2.93 Å)"}, "shortest_distances_of_other_pairs_Å": {"Rb–Cu": 3.61, "Rb–Rb": 3.71}, "lowest_mixture_of_other_formulas": [{"formula": "RbCuF3", "space_group": "I4/mcm", "share_of_atoms": 0.714, "formation_energy_eV_per_atom": -2.406, "structure_is_from": "the Materials Project"}, {"formula": "RbCl", "space_group": "Fm-3m", "share_of_atoms": 0.286, "formation_energy_eV_per_atom": -2.213, "structure_is_from": "the Materials Project"}], "energy_above_that_mixture_meV_per_atom": 38}, "notes_on_the_results": {"notes": ["DFT reaches this structure both by itself and after a learned potential has taken the relaxation's first steps. No distortion of lower symmetry was looked for, except any that an order of spins or orbitals brings, so the crystal may be unstable against one.", "Through its 1 Cl and 5 F, Cu shares corners with 4 Cu (Cu–F–Cu 179°). That count leaves out Rb.", "The magnetic order is undecided, since the lowest states are too close to rank with confidence.", "Occupations of the d shells' natural orbitals, out of 1 for each spin, with U = 3 eV on Cu: Cu, majority 1.00 × 3, 0.99 × 2 and minority 1.00 × 3, 0.98, 0.28.", "The electrons with a U may settle in several states, and this is the lowest that a search found in this cell.", "The band gap runs from the top of the valence bands at Γ in the majority spin to the bottom of the conduction bands at a point near k = (0, 0.4, 1) in the other. The least direct gap within one spin lies at a point near k = (0, 0.29, 1). Here k is in the reciprocal axes of the conventional cell."]}, "run_times": {"relaxation_and_ground_state": ["The learned potential PET-MAD, first guess at the structure, which DFT may not use (14 atoms): 15 s on 4 vCPUs (Intel Xeon).", "r²SCAN+U single point, 14 runs: from 14 s (14 atoms, 3×3×3 k-mesh, spin-polarised, light settings) to 70 s (28 atoms, 18 k-points, spin-polarised, light settings) on 4 vCPUs (Intel Xeon), summing to 7.3 min.", "r²SCAN+U single point, 7 runs (spin-polarised): from 14 s (28 atoms, 18 k-points, light settings) to 1.8 min (28 atoms, 72 k-points) on 16 vCPUs (Intel Xeon), summing to 4.3 min.", "r²SCAN+U search for the lowest filling of the orbitals, 3 runs (14 atoms, 15 k-points, spin-polarised, light settings): 27 s to 3.2 min each on 4 vCPUs (Intel Xeon), summing to 5.8 min.", "r²SCAN+U relaxation, 2 runs (14 atoms, spin-polarised): 26 s (3×3×3 k-mesh, 5 steps) and 35 s (36 k-points, 6 steps) on 16 vCPUs (Intel Xeon).", "r²SCAN+U single point with band energies, 3 runs (14 atoms, 144 k-points, spin-polarised): from 22 s (bands at 10 k-points) to 48 s (bands at 65 k-points) on 16 vCPUs (Intel Xeon), summing to 1.8 min.", "Together these used 2.8 vCPU-hours."]}}